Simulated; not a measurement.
{"material": "Ni2ZrAl", "space_group": "Fm-3m (225)", "method": "Plane-wave PAW DFT in our DFT code, on a perfect, fully ordered crystal, which may really be disordered, or stable only at another pressure or temperature. The main method, r²SCAN, relaxed it at 0 K within its space group, and searched its primitive cell for a lower electronic or magnetic state. Its Fermi surface is in r²SCAN, PBEsol, LAK (the meta-GGA of Lebeda, Aschebrock and Kümmel), HSE06 and r²SCAN with spin–orbit coupling, all from that structure and any moments, with no further search. Spin–orbit coupling is left out unless it's named. The interpolated bands were cut into sheets at a row of energies, for a thermal mean at 295 K, and Chambers's formula was summed over the electrons' semiclassical orbits on them, without magnetic breakdown. Except in any section on phonons, the scattering isn't calculated. Every state is assumed to have either the same mean free path λ or the same relaxation time, whose size then cancels from the weak-field Hall coefficient.", "definitions": "The Hall tensor R is that of E = (R B) × J, and is negative for electrons. Its mean is a third of its trace. The Hall density is 1/|eR|, from that mean, and counts the carriers only for a single round pocket. ρλ is the resistivity times an equal path, and its mean is that of the mean conductivity. The Hall mobility is the size of the mean R over the mean resistivity, so in an anisotropic metal it mixes directions. It's left out where the anisotropy is extreme, or puts it above the mobility for every choice of axes. The ballistic conductance is per area of the named plane. x lies along a, y in the plane of a and b, and z at right angles to both.", "tests": "Our tests, as shares of a Hall tensor's largest component (or of 0.5e-10 m³/C, if that is more), for assumed scattering: in the main method, finer meshes and sheets moved about 4,000 metals' tensors at 0 K by a median 0.3%, about one in 100 by over 10%, and the worst by 56%. Our own sum over the triangles stands in for the orbits where the usual sheets failed, where ρλ differs over tenfold between directions, or where the tensors at 0 and 295 K lie very far apart. In PBEsol, VASP with BoltzTraP2 repeated 131 cells of up to 8 atoms within a median 2.5% for equal paths and 5% for equal times, though a tenth were over about 20% off, and the worst 73%. The finer settings moved the mean transverse magnetoresistance at 100 T nm by a median 0.3% of itself and up to 20%, where it's over 0.001%. HSE06's k-mesh is twice as coarse as the others', and neither it nor the phonons' meshes were tested.", "lab_check": "Our Hall coefficients missed their lab check, which was fixed beforehand for equal paths. In 15 nonmagnetic compounds at room temperature, two of them silicides and none an aluminide, the main method's differed from the measured ones by a median 59%, with one sign wrong, and 5 of 14 elements' signs were wrong too. For equal times the compounds' differed by 57%, with no sign wrong. With the phonons' own scattering they differed by 39%, with no sign wrong, in the 14 that gave a value. Most of the measurements are of films or were read off figures, and three doubtful ones were left out. Other studies of three of our worst misses, which we looked for only afterwards, differ from those used by up to tenfold and lie nearer to ours, so these figures may overstate our errors up to twofold.", "series": ["Crystals in Fm-3m with 1 Al, 2 Ni and 1 X in the primitive cell: Hall coefficients", "Crystals in Fm-3m with 2 Ni, 1 Zr and 1 X in the primitive cell: Hall coefficients", "Crystals in Fm-3m with 1 Al, 1 Zr and 2 X in the primitive cell: Hall coefficients"], "doubts": ["Some of these results are doubtful; see the notes after them."], "with_the_phonons'_scattering": {"method": "The linearised Boltzmann equation was solved at 295 K, at each functional's own 0 K lattice and without spin–orbit coupling, with harmonic phonons and their couplings from density-functional perturbation theory. It leaves out thermal expansion, anharmonicity, defects and all other scattering. The mean free path is ρλ over the resistivity, averaged over three axes.", "doubts": ["Some of these results are doubtful; see the notes after them."], "by_method": {"RPBE": {"Hall_coefficient_1e-10_m3_C": 0.037, "resistivity_uohm_cm": 59.2, "mean_free_path_nm": 1.64, "cell_lengths_A": [6.176, 6.176, 6.176]}}, "no_result": {"r²SCAN": "Its harmonic phonons have imaginary modes, of up to 1.8i meV, beside which the scattering has no converged value.", "PBEsol": "Its harmonic phonons have imaginary modes, of up to 0.3i meV, beside which the scattering has no converged value."}, "the_resistivity's_lab_check": "This method missed its lab check. At room temperature the main method differed from the measured phonon-limited resistivities of 10 compounds by a factor of 1.6 on average (7 too low). Studies of one compound can differ by 70%. It differed from 16 less certain values, most of which include defects' resistance, by a factor of 1.9 on average (15 too low).", "notes_on_the_results": {"doubts": ["In RPBE the program puts the Hall tensor's numerical error at over 5%."]}}, "Hall_coefficient_at_295_K_for_assumed_scattering_1e-10_m3_C": {"r²SCAN": {"equal_mean_free_paths": 0.059, "equal_relaxation_times": 0.255}, "PBEsol": {"equal_mean_free_paths": 0.075, "equal_relaxation_times": 0.303}, "LAK": {"equal_mean_free_paths": 0.03, "equal_relaxation_times": 0.278}, "HSE06": {"equal_mean_free_paths": 0.017, "equal_relaxation_times": 0.234}, "r²SCAN with spin–orbit coupling": {"equal_mean_free_paths": 0.017, "equal_relaxation_times": 0.201}}, "its_mean_for_equal_paths": {"sign": "It's within 0.05e-10 m³/C of zero in at least one method, so its sign is unsure.", "range_across_methods_1e-10_m3_C": 0.058}, "from_that_mean": {"r²SCAN": {"sign": "as of holes", "Hall_density_1e22_per_cm3": 106.0, "Hall_density_per_atom": 14.9, "Hall_mobility_for_each_nm_of_path_cm2_V_s": 0.0619}, "PBEsol": {"sign": "as of holes", "Hall_density_1e22_per_cm3": 83.0, "Hall_density_per_atom": 11.7, "Hall_mobility_for_each_nm_of_path_cm2_V_s": 0.0799}}, "by_band_in_r²SCAN_for_equal_paths": {"about": "The bands near the Fermi level, upwards in energy, but for those with next to no part. Two that a screw axis sticks together on a face of the zone count as one.", "bands": [{"percent_of_the_conductivity": 11.5, "part_of_the_mean_Hall_coefficient_1e-10_m3_C": 1.11}, {"percent_of_the_conductivity": 75.2, "part_of_the_mean_Hall_coefficient_1e-10_m3_C": -0.131}, {"percent_of_the_conductivity": 13.3, "part_of_the_mean_Hall_coefficient_1e-10_m3_C": -0.916}]}, "magnetoresistance": {"about": "The rise of the resistivity in a field, in % and to no finer than 0.001, for equal paths. It depends only on the field times the path. A mean is over fields and currents along x, y and z. These values have no lab check.", "transverse_mean": {"r²SCAN": {"100 T nm": 1.3, "1000 T nm": 40.0}, "PBEsol": {"100 T nm": 1.4, "1000 T nm": 41.0}, "LAK": {"100 T nm": 1.3, "1000 T nm": 39.0}, "HSE06": {"100 T nm": 1.4, "1000 T nm": 40.0}, "r²SCAN with spin–orbit coupling": {"100 T nm": 1.2, "1000 T nm": 40.0}}, "longitudinal_mean": {"r²SCAN": {"100 T nm": 0.86, "1000 T nm": 13.0}, "PBEsol": {"100 T nm": 0.91, "1000 T nm": 14.0}, "LAK": {"100 T nm": 0.81, "1000 T nm": 12.0}, "HSE06": {"100 T nm": 0.9, "1000 T nm": 14.0}, "r²SCAN with spin–orbit coupling": {"100 T nm": 0.69, "1000 T nm": 12.0}}}, "Fermi_surface": {"r²SCAN": {"rho_lambda_1e-16_ohm_m2": 9.51, "mean_speed_1e5_m_s": 3.97, "ballistic_conductance_1e15_S_m2": {"(001)": 0.701, "(110)": 0.783, "(111)": 0.849}}, "PBEsol": {"rho_lambda_1e-16_ohm_m2": 9.42, "mean_speed_1e5_m_s": 3.85, "ballistic_conductance_1e15_S_m2": {"(001)": 0.709, "(110)": 0.789, "(111)": 0.857}}, "LAK": {"rho_lambda_1e-16_ohm_m2": 9.73, "mean_speed_1e5_m_s": 3.76, "ballistic_conductance_1e15_S_m2": {"(001)": 0.686, "(110)": 0.768, "(111)": 0.828}}, "HSE06": {"rho_lambda_1e-16_ohm_m2": 9.97, "mean_speed_1e5_m_s": 4.91, "ballistic_conductance_1e15_S_m2": {"(001)": 0.675, "(110)": 0.749, "(111)": 0.805}}, "r²SCAN with spin–orbit coupling": {"rho_lambda_1e-16_ohm_m2": 9.66, "mean_speed_1e5_m_s": 3.95, "ballistic_conductance_1e15_S_m2": {"(001)": 0.689, "(110)": 0.771, "(111)": 0.834}}}, "at_0_K": {"Hall_coefficient_1e-10_m3_C": {"r²SCAN": {"equal_mean_free_paths": 0.049, "equal_relaxation_times": 0.231}}, "largest_change_of_a_component_with_finer_meshes_and_sheets_in_r²SCAN": {"equal_mean_free_paths": {"1e-10_m3_C": 0.0, "percent_of_the_largest_component": 0.6}, "equal_relaxation_times": {"1e-10_m3_C": 0.003, "percent_of_the_largest_component": 1.3}}}, "copper_calculated_likewise": {"Hall_coefficient_at_295_K_1e-10_m3_C": {"with_the_phonons'_scattering": {"r²SCAN": -0.399, "PBEsol": -0.389, "RPBE": -0.477}, "equal_mean_free_paths": {"r²SCAN": -0.357, "PBEsol": -0.358, "LAK": -0.35, "HSE06": -0.375}, "equal_relaxation_times": {"r²SCAN": -0.452, "PBEsol": -0.453, "LAK": -0.444, "HSE06": -0.472}}, "transverse_magnetoresistance_at_100_T_nm_percent": {"r²SCAN": 0.027, "PBEsol": 0.027, "LAK": 0.027, "HSE06": 0.028}}, "structure_in_r²SCAN": {"conventional_cell": {"lengths_A": [6.0839, 6.0839, 6.0839], "angles_deg": [90.0, 90.0, 90.0]}, "primitive_vectors_A": [[0.0, 3.0419, 3.0419], [3.0419, 0.0, 3.0419], [3.0419, 3.0419, 0.0]], "fractional_sites": [["Zr", 0.5, 0.5, 0.5], ["Al", 0.0, 0.0, 0.0], ["Ni", 0.75, 0.75, 0.75], ["Ni", 0.25, 0.25, 0.25]]}, "notes_on_the_results": {"doubts": ["In HSE06 the program warned of a possible lower state, with a gap or unpaired spins, though true metals can get that warning too. None was searched for.", "Its lattice has imaginary harmonic phonons at 295 K in r²SCAN and PBEsol, of up to 1.8i meV. Whether the real crystal keeps this structure wasn't calculated.", "In r²SCAN its bands' parts of the mean Hall coefficient for equal paths nearly cancel, so unequal scattering could change even its sign."]}, "run_times": ["r²SCAN relaxation of the crystal, with a search for lower electronic states, in our DFT code (4 atoms): 35 s on 32 vCPUs (AMD EPYC).", "r²SCAN Fermi sheets at 295 K, with their orbits in a magnetic field, in our DFT code (4 atoms): 720 s on 16 vCPUs (Intel Xeon).", "r²SCAN Fermi sheets at 0 K, with their orbits in a magnetic field, in our DFT code, 2 runs (4 atoms): 30 to 60 s each on 16 vCPUs (AMD EPYC, AMD EPYC 9755).", "PBEsol Fermi sheets at 295 K, with their orbits in a magnetic field, in our DFT code (4 atoms): 156 s on 16 vCPUs (Intel Xeon).", "LAK Fermi sheets at 295 K, with their orbits in a magnetic field, in our DFT code (4 atoms): 159 s on 16 vCPUs (Intel Xeon).", "HSE06 Fermi sheets at 295 K, with their orbits in a magnetic field, in our DFT code (4 atoms): 144 s on 16 vCPUs (AMD EPYC).", "r²SCAN with spin–orbit coupling Fermi sheets at 295 K, with their orbits in a magnetic field, in our DFT code (4 atoms): 110 s on 16 vCPUs (AMD EPYC).", "r²SCAN phonons and their Hall coefficient, in our DFT code (4 atoms): 1,598 s on 32 vCPUs (AMD EPYC).", "PBEsol relaxation of the crystal, with a search for lower electronic states, in our DFT code (4 atoms): 20 s on 32 vCPUs (AMD EPYC).", "PBEsol phonons and their Hall coefficient, in our DFT code (4 atoms): 526 s on 32 vCPUs (Intel Xeon).", "RPBE relaxation of the crystal, with a search for lower electronic states, in our DFT code (4 atoms): 25 s on 32 vCPUs (AMD EPYC).", "RPBE phonons and their Hall coefficient, in our DFT code (4 atoms): 943 s on 32 vCPUs (Intel Xeon)."]}